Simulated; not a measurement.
{"series": "Ru through openings in graphene", "what_changes": "the opening", "about": "These values are gathered from the members' own records, and the series may have further members that aren't given here. A pair of members is compared in the methods that have both. The methods disagree on it if two put it in opposite orders, each by more than any stated margin, and it's otherwise too close to tell if one is within that margin. Signs are counted likewise. A percentage is null where the mean size is within the margin. Agreement between methods doesn't show that they're right.", "quantities": [{"quantity": "the barrier for one neutral atom to pass through, from where it lands on the upper face (0 where it falls into the opening; a low one can hide a deep trap, as it leaves out the energy to get away), in eV", "methods_and_checks": ["Plane-wave PAW DFT in our DFT code, on a neutral, free-standing sheet. r²SCAN+rVV10 (in TaS₂ and NbS₂, rev-vdW-DF2) relaxed the minima and paths, which the learned potential PET-MAD-S 1.6 proposed, and the other functionals are single points at its structures. The barriers are unchecked, as we found no measured one for a metal's passage through a known opening. Against related measurements, mostly on supported sheets or bulk crystals, r²SCAN+rVV10 missed two of our marks. Taking a top under the free atom's energy plus 0.3 eV as passable, it gave 4 of 5 reported outcomes (3 of them inferred with DFT's help), but not the only one that was blocked, Au at bilayer silica. For K on graphene it gave a binding 46% (0.46 eV) stronger, and a height just over 7% lower, than those on graphite, against marks of 25% and 7%. It met our marks on 6 bond lengths in graphene's holes (1.2% off on average; 4 are EXAFS fits of N-doped carbon powders) and on adatoms' sites and magnetism (5 of 6 right, but not Co's site). The search can miss a lower path or minimum. A second one, with other random starts and twice the effort, moved 5 of 58 random cases' barriers by over 0.1 eV: one down by 0.4 eV (53%), and four up by 8 to 14%. Another learned potential led DFT to a barrier over 0.1 eV lower in 2 of 27 (by 4 to 5%), and to such a deeper minimum in 1 of 28 (by 7% of its binding). Cells about twice as large moved 10 barriers by 0.05 eV on average (1.5% of their mean, but 45% of the smallest), and their binding energies by up to 7%, though the cases that depend most on the k-mesh weren't among them. In 4 cases VASP, on the same structures, differed by up to 0.02 eV in the barrier (at most 8%) and up to 0.13 eV in the binding energy (29% of that one)."], "members": [{"member": "a 21.8° tilt boundary of pentagons and heptagons", "r²SCAN+rVV10": 4.81, "HSE06+rVV10": 5.61, "rev-vdW-DF2": 4.12, "RPBE": 3.96}, {"member": "a Stone–Wales defect", "note": "In r²SCAN+rVV10 the cell's moment is 0 μB at the upper landing and 2 at the top, so the barrier assumes that the spin changes freely on the way.", "r²SCAN+rVV10": 2.94, "HSE06+rVV10": 3.12, "rev-vdW-DF2": 2.95, "RPBE": 2.93}, {"member": "no defect", "r²SCAN+rVV10": 7.67, "HSE06+rVV10": 8.49, "rev-vdW-DF2": 7.3, "RPBE": 7.24}, {"member": "a single C vacancy", "note": "In r²SCAN+rVV10 the opening holds the atom 7.1 eV more tightly than the perfect sheet does, so getting away costs more than passing.", "r²SCAN+rVV10": 4.03, "HSE06+rVV10": 4.21, "rev-vdW-DF2": 4.01, "RPBE": 4.18}, {"member": "a single C vacancy whose 3 rim atoms are replaced by N", "r²SCAN+rVV10": 3.18, "HSE06+rVV10": 3.44, "rev-vdW-DF2": 2.97, "RPBE": 3.12}, {"member": "a divacancy", "note": "In r²SCAN+rVV10 the opening holds the atom 6.3 eV more tightly than the perfect sheet does, so getting away costs more than passing.", "r²SCAN+rVV10": 1.41, "HSE06+rVV10": 1.36, "rev-vdW-DF2": 1.44, "RPBE": 1.66}, {"member": "a divacancy rebuilt as three pentagons and three heptagons", "r²SCAN+rVV10": 3.05, "HSE06+rVV10": 3.52, "rev-vdW-DF2": 2.97, "RPBE": 3.31}, {"member": "a divacancy whose 4 rim atoms are replaced by N", "note": "A negative barrier means that those single points put the top's structure under the landing's, so that they show no barrier at that structure. In r²SCAN+rVV10 the opening holds the atom 5.6 eV more tightly than the perfect sheet does, so getting away costs more than passing.", "r²SCAN+rVV10": 0.02, "HSE06+rVV10": -0.04, "rev-vdW-DF2": 0.09, "RPBE": 0.12}, {"member": "a divacancy whose 4 rim atoms are replaced by N and O in turn", "note": "From above the atom relaxes as far as it does from below, so no barrier was found on the way in. What holds it back is the depth of its minimum. In r²SCAN+rVV10 the opening holds the atom 2.4 eV more tightly than the perfect sheet does, so getting away costs more than passing.", "r²SCAN+rVV10": 0.0}, {"member": "a divacancy whose 4 rim atoms are replaced by O", "note": "From above the atom relaxes as far as it does from below, so no barrier was found on the way in. What holds it back is the depth of its minimum. Another drop stopped further out, at a height of 1.4 Å and 1.5 eV higher in r²SCAN+rVV10, and the hop in from there wasn't climbed. In r²SCAN+rVV10 the opening holds the atom 0.6 eV more tightly than the perfect sheet does, so getting away costs more than passing.", "r²SCAN+rVV10": 0.0}, {"member": "a divacancy whose 4 rim atoms each carry one H", "note": "A trap lies on the path, out of which the atom has to climb about 1.4 eV in r²SCAN+rVV10, more than the barrier from above. In r²SCAN+rVV10 the opening holds the atom 1.9 eV more tightly than the perfect sheet does, so getting away costs more than passing.", "r²SCAN+rVV10": 0.17, "HSE06+rVV10": 0.29, "rev-vdW-DF2": 0.09, "RPBE": 0.08}, {"member": "a trivacancy", "note": "In r²SCAN+rVV10 the opening holds the atom 6.7 eV more tightly than the perfect sheet does, so getting away costs more than passing.", "r²SCAN+rVV10": 0.24, "HSE06+rVV10": 0.08, "rev-vdW-DF2": 0.51, "RPBE": 0.56}, {"member": "a four-atom hole (one C and its three neighbours)", "note": "From above the atom relaxes as far as it does from below, so no barrier was found on the way in. What holds it back is the depth of its minimum. Another drop stopped further out, at a height of 1.0 Å and 0.6 eV higher in r²SCAN+rVV10, and the hop in from there wasn't climbed. In r²SCAN+rVV10 the opening holds the atom 4.3 eV more tightly than the perfect sheet does, so getting away costs more than passing.", "r²SCAN+rVV10": 0.0}, {"member": "a six-atom hole (one ring)", "note": "From above the atom relaxes as far as it does from below, so no barrier was found on the way in. What holds it back is the depth of its minimum. In r²SCAN+rVV10 the opening holds the atom 6.0 eV more tightly than the perfect sheet does, so getting away costs more than passing.", "r²SCAN+rVV10": 0.0}, {"member": "a six-atom hole (one ring) whose 6 rim atoms are replaced by N", "note": "From above the atom relaxes as far as it does from below, so no barrier was found on the way in. What holds it back is the depth of its minimum. In r²SCAN+rVV10 the opening holds the atom 3.2 eV more tightly than the perfect sheet does, so getting away costs more than passing.", "r²SCAN+rVV10": 0.0}, {"member": "a six-atom hole (one ring) whose 6 rim atoms are replaced by O", "note": "From above the atom relaxes as far as it does from below, so no barrier was found on the way in. What holds it back is the depth of its minimum. Another drop stopped further out, at a height of 1.6 Å and 1.2 eV higher in r²SCAN+rVV10, and the hop in from there wasn't climbed.", "r²SCAN+rVV10": 0.0}, {"member": "a six-atom hole (one ring) whose 6 rim atoms each carry one F", "note": "A trap lies on the path, out of which the atom has to climb about 5.1 eV in r²SCAN+rVV10, more than the barrier from above. The highest hop stays outside the sheet, on one face, so the crossing itself is easier than the barrier.", "r²SCAN+rVV10": 1.22, "HSE06+rVV10": 1.53, "rev-vdW-DF2": 1.14, "RPBE": 1.14}, {"member": "a six-atom hole (one ring) whose 6 rim atoms each carry one H", "note": "A trap lies on the path, out of which the atom has to climb about 1.3 eV in r²SCAN+rVV10, more than the barrier from above. Another proposed path gave no reliable top, and could be lower. One end of the highest band was in another electronic state than its minimum, and 0.12 eV from it.", "r²SCAN+rVV10": 0.91, "HSE06+rVV10": 1.07, "rev-vdW-DF2": 0.9, "RPBE": 0.94}], "agreement": {"margin": 0.1, "all methods": {"on_each_member's_sign": {"agree": 9, "disagree": 0, "too_close_to_tell": 3}, "on_each_pair's_order": {"agree": 59, "disagree": 4, "too_close_to_tell": 3}}, "HSE06+rVV10 against r²SCAN+rVV10": {"on_each_member's_sign": {"agree": 10, "disagree": 0, "too_close_to_tell": 2}, "on_each_pair's_order": {"agree": 63, "disagree": 1, "too_close_to_tell": 2}, "mean_difference": 0.253, "mean_absolute_difference_as_percent_of_the_mean_size": 12.0, "mean_absolute_difference_in_changes_between_members_as_percent_of_their_mean_size": 13.7}, "rev-vdW-DF2 against r²SCAN+rVV10": {"on_each_member's_sign": {"agree": 10, "disagree": 0, "too_close_to_tell": 2}, "on_each_pair's_order": {"agree": 61, "disagree": 0, "too_close_to_tell": 5}, "mean_difference": -0.0967, "mean_absolute_difference_as_percent_of_the_mean_size": 6.5, "mean_absolute_difference_in_changes_between_members_as_percent_of_their_mean_size": 9.9}, "RPBE against r²SCAN+rVV10": {"on_each_member's_sign": {"agree": 10, "disagree": 0, "too_close_to_tell": 2}, "on_each_pair's_order": {"agree": 62, "disagree": 2, "too_close_to_tell": 2}, "mean_difference": -0.0342, "mean_absolute_difference_as_percent_of_the_mean_size": 8.9, "mean_absolute_difference_in_changes_between_members_as_percent_of_their_mean_size": 13.5}}}, {"quantity": "the atom's binding energy in the deepest minimum that was found at the opening with the sheet's atoms in their places, from the free atom (positive where it binds), in eV", "methods_and_checks": ["Plane-wave PAW DFT in our DFT code, on a neutral, free-standing sheet. r²SCAN+rVV10 (in TaS₂ and NbS₂, rev-vdW-DF2) relaxed the minima and paths, which the learned potential PET-MAD-S 1.6 proposed, and the other functionals are single points at its structures. The barriers are unchecked, as we found no measured one for a metal's passage through a known opening. Against related measurements, mostly on supported sheets or bulk crystals, r²SCAN+rVV10 missed two of our marks. Taking a top under the free atom's energy plus 0.3 eV as passable, it gave 4 of 5 reported outcomes (3 of them inferred with DFT's help), but not the only one that was blocked, Au at bilayer silica. For K on graphene it gave a binding 46% (0.46 eV) stronger, and a height just over 7% lower, than those on graphite, against marks of 25% and 7%. It met our marks on 6 bond lengths in graphene's holes (1.2% off on average; 4 are EXAFS fits of N-doped carbon powders) and on adatoms' sites and magnetism (5 of 6 right, but not Co's site). The search can miss a lower path or minimum. A second one, with other random starts and twice the effort, moved 5 of 58 random cases' barriers by over 0.1 eV: one down by 0.4 eV (53%), and four up by 8 to 14%. Another learned potential led DFT to a barrier over 0.1 eV lower in 2 of 27 (by 4 to 5%), and to such a deeper minimum in 1 of 28 (by 7% of its binding). Cells about twice as large moved 10 barriers by 0.05 eV on average (1.5% of their mean, but 45% of the smallest), and their binding energies by up to 7%, though the cases that depend most on the k-mesh weren't among them. In 4 cases VASP, on the same structures, differed by up to 0.02 eV in the barrier (at most 8%) and up to 0.13 eV in the binding energy (29% of that one)."], "members": [{"member": "a 21.8° tilt boundary of pentagons and heptagons", "r²SCAN+rVV10": 1.75, "HSE06+rVV10": 1.65, "rev-vdW-DF2": 2.12, "RPBE": 1.22}, {"member": "a Stone–Wales defect", "note": "In its deepest minimum the guest has opened a bond of the sheet, and pushed one C 1.9 Å from its site. That minimum still counts, as each atom keeps at least half of its bonds.", "r²SCAN+rVV10": 2.38, "HSE06+rVV10": 1.72, "rev-vdW-DF2": 2.85, "RPBE": 1.87}, {"member": "no defect", "r²SCAN+rVV10": 1.44, "HSE06+rVV10": 1.36, "rev-vdW-DF2": 1.83, "RPBE": 0.92}, {"member": "a single C vacancy", "r²SCAN+rVV10": 8.54, "HSE06+rVV10": 8.35, "rev-vdW-DF2": 9.02, "RPBE": 8.03}, {"member": "a single C vacancy whose 3 rim atoms are replaced by N", "r²SCAN+rVV10": 4.8, "HSE06+rVV10": 4.65, "rev-vdW-DF2": 5.27, "RPBE": 4.14}, {"member": "a divacancy", "r²SCAN+rVV10": 7.76, "HSE06+rVV10": 7.45, "rev-vdW-DF2": 7.84, "RPBE": 6.54}, {"member": "a divacancy rebuilt as three pentagons and three heptagons", "r²SCAN+rVV10": 2.93, "HSE06+rVV10": 2.94, "rev-vdW-DF2": 3.37, "RPBE": 2.46}, {"member": "a divacancy whose 4 rim atoms are replaced by N", "r²SCAN+rVV10": 7.07, "HSE06+rVV10": 6.92, "rev-vdW-DF2": 7.29, "RPBE": 5.88}, {"member": "a divacancy whose 4 rim atoms are replaced by N and O in turn", "note": "In its deepest minimum the guest has opened a bond of the sheet, and pushed one O 2.2 Å from its site. That minimum still counts, as each atom keeps at least half of its bonds.", "r²SCAN+rVV10": 3.8, "HSE06+rVV10": 3.3, "rev-vdW-DF2": 4.12, "RPBE": 3.16}, {"member": "a divacancy whose 4 rim atoms are replaced by O", "note": "In its deepest minimum the guest has opened a bond of the sheet, and pushed one O 2.3 Å from its site. That minimum still counts, as each atom keeps at least half of its bonds.", "r²SCAN+rVV10": 2.04, "HSE06+rVV10": 1.54, "rev-vdW-DF2": 2.38, "RPBE": 1.41}, {"member": "a divacancy whose 4 rim atoms each carry one H", "note": "In r²SCAN+rVV10 a minimum with an atom of the sheet out of its place lies 0.3 eV deeper.", "r²SCAN+rVV10": 3.32, "HSE06+rVV10": 2.89, "rev-vdW-DF2": 3.91, "RPBE": 2.76}, {"member": "a trivacancy", "r²SCAN+rVV10": 8.13, "HSE06+rVV10": 7.69, "rev-vdW-DF2": 8.56, "RPBE": 7.19}, {"member": "a four-atom hole (one C and its three neighbours)", "r²SCAN+rVV10": 5.7, "HSE06+rVV10": 5.36, "rev-vdW-DF2": 5.64, "RPBE": 4.34}, {"member": "a four-atom hole (one C and its three neighbours) whose 6 rim atoms each carry one H", "note": "In r²SCAN+rVV10 a minimum with an atom of the sheet out of its place lies 0.08 eV deeper.", "r²SCAN+rVV10": 2.76, "HSE06+rVV10": 2.56, "rev-vdW-DF2": 3.54, "RPBE": 2.59}, {"member": "a six-atom hole (one ring)", "r²SCAN+rVV10": 7.4, "HSE06+rVV10": 7.19, "rev-vdW-DF2": 8.33, "RPBE": 7.46}, {"member": "a six-atom hole (one ring) whose 6 rim atoms are replaced by N", "r²SCAN+rVV10": 4.69, "HSE06+rVV10": 4.27, "rev-vdW-DF2": 5.1, "RPBE": 4.1}, {"member": "a six-atom hole (one ring) whose 6 rim atoms are replaced by O", "note": "In its deepest minimum the guest has opened a bond of the sheet, and pushed one O 2.0 Å from its site. That minimum still counts, as each atom keeps at least half of its bonds.", "r²SCAN+rVV10": 1.61, "HSE06+rVV10": 1.19, "rev-vdW-DF2": 1.87, "RPBE": 1.0}, {"member": "a six-atom hole (one ring) whose 6 rim atoms each carry one F", "note": "In r²SCAN+rVV10 a minimum with an atom of the sheet out of its place lies 3.91 eV deeper. In r²SCAN+rVV10 a minimum away from the opening lies 0.11 eV deeper.", "r²SCAN+rVV10": 1.6, "HSE06+rVV10": 1.37, "rev-vdW-DF2": 1.85, "RPBE": 1.02}, {"member": "a six-atom hole (one ring) whose 6 rim atoms each carry one H", "note": "In r²SCAN+rVV10 a minimum with an atom of the sheet out of its place lies 0.45 eV deeper. In r²SCAN+rVV10 a minimum away from the opening lies 0.06 eV deeper. Another proposed path gave no reliable top, and could be lower. One end of the highest band was in another electronic state than its minimum, and 0.12 eV from it.", "r²SCAN+rVV10": 1.72, "HSE06+rVV10": 1.53, "rev-vdW-DF2": 2.13, "RPBE": 1.28}], "agreement": {"margin": 0.1, "all methods": {"on_each_member's_sign": {"agree": 19, "disagree": 0}, "on_each_pair's_order": {"agree": 159, "disagree": 5, "too_close_to_tell": 7}}, "HSE06+rVV10 against r²SCAN+rVV10": {"on_each_member's_sign": {"agree": 19, "disagree": 0}, "on_each_pair's_order": {"agree": 163, "disagree": 2, "too_close_to_tell": 6}, "mean_difference": -0.29, "mean_absolute_difference_as_percent_of_the_mean_size": 7.0, "mean_absolute_difference_in_changes_between_members_as_percent_of_their_mean_size": 7.0}, "rev-vdW-DF2 against r²SCAN+rVV10": {"on_each_member's_sign": {"agree": 19, "disagree": 0}, "on_each_pair's_order": {"agree": 165, "disagree": 2, "too_close_to_tell": 4}, "mean_difference": 0.399, "mean_absolute_difference_as_percent_of_the_mean_size": 9.7, "mean_absolute_difference_in_changes_between_members_as_percent_of_their_mean_size": 8.3}, "RPBE against r²SCAN+rVV10": {"on_each_member's_sign": {"agree": 19, "disagree": 0}, "on_each_pair's_order": {"agree": 163, "disagree": 3, "too_close_to_tell": 5}, "mean_difference": -0.635, "mean_absolute_difference_as_percent_of_the_mean_size": 15.3, "mean_absolute_difference_in_changes_between_members_as_percent_of_their_mean_size": 12.6}}}]}